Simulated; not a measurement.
{"formula": "MgS", "space_group": "Fm-3m", "property": "the optical frequencies, with the atoms that move in each", "method": {"name": "lattice dynamics at Γ, starting from the crystal as relaxed in PBE", "program": "our DFT code", "run_in": "PBE", "as_run": ["Our DFT code calculated the vibrations at Γ by perturbation theory in PBE, for the relaxed crystal."], "in_general": "The harmonic frequencies at the zone centre of the primitive cell are calculated in the ground state's own method and magnetic order, for a metal or an insulator. They leave out the longitudinal shift, anharmonicity and the rest of the zone, so they can't show that a crystal is stable. Against 15 or more crystals' measurements, r²SCAN's and HSE06's highest frequency was typically 2 or 3% off, more if soft. Our DFT code gives the force constants, or VASP the forces on displaced atoms, from which our own scripts take them. The scripts impose the crystal's symmetry and the acoustic sum rule, and find the modes."}, "notes": ["Our DFT code calculated the vibrations at Γ by perturbation theory in PBE, for the relaxed crystal."], "structure": {"cell": {"a": 5.23}, "sites": [["Mg", "4a", 0, 0, 0], ["S", "4b", 0.5, 0.5, 0.5]], "relaxed_in": "PBE", "starting_structure": "a measured one from the Crystallography Open Database"}, "values": {"lowest_optical_vibration_at_Γ_in_cm⁻¹": 223, "highest_vibration_at_Γ_without_the_longitudinal_shift_in_cm⁻¹": 223}, "notes_on_the_results": {"notes": ["Optical vibrations at Γ in cm⁻¹: 223 (×3). Its kinetic energy is 57% Mg and 43% S. In a polar crystal these are the transverse frequencies.", "Each element's frequency in cm⁻¹, if one of its atoms moved in every primitive cell, all in step, with the other atoms held, as a root mean square over sites and directions: Mg 168 and S 147. That leaves out the forces between an atom and its own copies, the nearest 3.7 Å away, so an atom that moved alone could be far faster. The root mean square of all the frequencies at Γ, with the three acoustic ones as zero, is 158 cm⁻¹."]}, "run_times": {"this_calculation": ["Our DFT code, PBE DFPT Γ-point phonons with their ground state (2 atoms, 6×6×6 k-mesh): 5 s on 4 vCPUs (Intel Xeon)."]}}